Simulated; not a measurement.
{"formula": "Ba3Ag2Zn3", "space_group": "Cmcm", "property": "optical response and colour of a metal", "method": {"name": "r²SCAN", "program": "dft", "known_error": "In our tests on 21 metals, its reflectance near 633 nm missed the measured one by 4 percentage points in the median, but by 19 to 28 in copper, TiN and AuAl₂, and in an earlier test by 38 in VN."}, "notes": ["The spectrum is that of independent particles, without local fields or spin–orbit coupling. The free electrons' damping isn't calculated, but taken as 0.1 eV. The transitions between bands are smeared by 0.1 eV, and their lifetimes, which would smooth peaks and dips, are left out.", "A reflectance is a flat surface's at normal incidence, and the colour is that of its mirror reflection in daylight. They and ε are means over polarisations. The film is free-standing and has that mean ε, and the sunlight is AM1.5G. The sphere is far smaller than the wavelength, and a value for a range is a mean over photon energy.", "r²SCAN puts the filled d bands of Ag too high, so any transitions from them begin too low, in a true metal by some tenths of an eV.", "The lowest plasmon is taken as the first energy at which ε₁ rises through zero with an ε₂ under 2, or under 5 if that zero is sharp. The strongest peak of energy loss can lie far higher."], "values": {"unscreened_plasma_energy_of_free_electrons_eV": 2.52, "least_unscreened_plasma_energy_over_polarisations_eV": 1.98, "polarisation_of_plasmon_and_onset": "along a", "lowest_plasmon_eV": 7.51, "interband_onset_eV": null, "reflectance_percent": {"450 nm": 59, "550 nm": 64, "633 nm": 68, "650 nm": 69}, "permittivity_at_633_nm": {"ε1": -10, "ε2": 9.6}, "interband_ε2": {"0.5 eV": 96, "0.75 eV": 54, "1 eV": 37, "1.25 eV": 25, "1.5 eV": 16, "2 eV": 9.1, "3 eV": 3.8, "5 eV": 3.2}, "plasmonic_quality_−ε1/ε2_at_633_nm": 1.0, "colour_CIELAB": {"L*": 84, "a*": 1, "b*": 5, "C*": 5}, "sunlight_absorbed_by_an_opaque_piece_percent": 32, "daylight_through_a_10_nm_film_percent": 44, "width_of_hyperbolic_range_eV": 0.0, "absorption_of_a_small_sphere_in_water_um2_per_um3": {"400 to 700 nm": 42, "700 to 1350 nm": 5.3}, "mean_interband_ε2_from_800_to_2500_nm": 42}, "structure": {"cell": {"a": 4.724, "b": 12.067, "c": 17.293}, "sites": [["Ba", "4c", 0, 0.0722, 0.25], ["Ba", "8f", 0, 0.3603, 0.0929], ["Ag", "8f", 0, 0.35, 0.6134], ["Zn", "4c", 0, 0.7745, 0.25], ["Zn", "8f", 0, 0.076, 0.0522]], "relaxed_in": "r²SCAN", "starting_structure": "a calculated one from the Alexandria database"}, "ground_state": {"method": "r²SCAN", "program": "dft", "energy_above_hull_meV_per_atom": 33, "magnetic_order": "none"}, "notes_on_the_results": {"notes": ["The free electrons' plasma energy is 2.52 eV (3.0 along a, 2.0 along b and 2.5 along c). The plasmon is given for light polarised along a, where the crystal conducts best. That polarisation's ε₁ first rises through zero at 4.21 eV, but with an ε₂ of 2.9 that is too damped to count as a plasmon. With such a loss a zero counts only if its width is under a fifth of its energy, and this one's width is 3.12 eV. The lowest zero that is sharp, or has little loss, is the plasmon at 7.51 eV. By axis, the lowest plasmons are: 7.51 eV (a zero at 4.21 eV is too damped) along a, 7.40 eV (a zero at 0.41 eV is too damped) along b and none under 8 eV along c.", "Up to 8 eV, the mean ε₂ of the transitions between bands has a local peak of 4.0 at 4.6 eV. For light polarised along a, the ε₂ of the transitions between bands is already over 1 at 0.3 eV, the lowest energy that is looked at, so no onset is given. A clear window, in which it stays under 1 just above the plasmon, is looked for only where the plasmon lies under 5 eV.", "At 633 nm, depending on the polarisation, it reflects 72% along a, 64% along b and 69% along c, a contrast of 8 points.", "Between 0.5 and 5 eV, a small sphere of it in water absorbs with its most prominent peak at 3.20 eV, where its cross-section for each volume is 101 μm² per μm³ and ε is −2.8 + 2.5i for the polarisation that absorbs most. The sphere's plasmon needs ε₁ near −3.5 and a small ε₂.", "From 7.41 eV to 8 eV, the highest that is looked at, ε₁ is negative for one polarisation and positive for another, and that is the widest of several such stretches. But to count as hyperbolic it has to be larger in size than ε₂ in both, and no such range is 0.05 eV wide. Within that stretch it comes nearest at 7.80 eV, where ε is 0.22 + 1.4i along a, 0.08 + 1.6i along b and −0.11 + 1.4i along c."]}, "run_times": {"this_property": ["r²SCAN single point with independent-particle optics (16 atoms, 180 k-points, 268 bands, k·p interpolation between the k-points): 1.9 min on 16 vCPUs (AMD EPYC)."]}}